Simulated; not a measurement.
{"formula": "MgP2O6", "space_group": "C2/c", "property": "spin–orbit splittings at the band edges", "method": {"name": "r²SCAN with spin–orbit coupling", "program": "dft", "known_error": "In our tests on 11 semiconductors with no atom heavier than tellurium, r²SCAN's split-off energies were typically 5% under the measured ones (in Carrier and Wei, arXiv:cond-mat/0403409), while its gaps are usually too narrow, and its spin splittings have had only one test against measurement (Sakano et al., arXiv:1205.3005)."}, "notes": ["The bands, and so the gap, were made self-consistent with spin–orbit coupling, with no atom moved.", "The crystal has an inversion, which with time reversal keeps every level twofold, so no band's spins are split.", "The remaining notes are on the crystal's structure and ground state.", "A crystal with this formula and space group has been made, but this one began from another, predicted structure, and needn't have the same arrangement of atoms.", "The gap in r²SCAN is typically 20 to 30% too narrow, by our tests."], "structure": {"cell": {"a": 9.679, "b": 8.827, "c": 4.992, "beta": 107.96}, "sites": [["Mg", "4e", 0, 0.11, 0.25], ["P", "8f", 0.2122, 0.4101, 0.2402], ["O", "8f", 0.1255, 0.0714, 0.6592], ["O", "8f", 0.1484, 0.2564, 0.199], ["O", "8f", 0.1465, 0.4983, 0.454]], "relaxed_in": "r²SCAN", "starting_structure": "a calculated one from the Alexandria database"}, "values": {"r²SCAN_gap_without_the_coupling_eV": 6.7, "r²SCAN_gap_with_the_coupling_eV": 6.7, "valence_top_at": "Γ", "conduction_bottom_at": "Γ", "valence_spin_splitting_meV": 0, "valence_spin_splitting_coefficient_α_eV_Å": 0, "conduction_spin_splitting_meV": 0, "conduction_spin_splitting_coefficient_α_eV_Å": 0}, "ground_state": {"method": "r²SCAN", "program": "dft", "energy_above_hull_meV_per_atom": 0, "magnetic_order": "none"}, "notes_on_the_results": {"notes": ["Without the coupling, neither edge is a threefold level that lies clear of the other bands, so no split-off energy is given."]}, "run_times": {"this_property": ["r²SCAN+SOC single point with band energies (18 atoms, 48 k-points, with a search for the band edges): 4.3 min on 16 vCPUs (Intel Xeon)."]}}